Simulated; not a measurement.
{"formula": "NiCO3", "space_group": "R-3c", "property": "relaxed structure and ground state", "method": {"name": "r²SCAN+rVV10", "program": "dft", "in_general": "The crystal is relaxed with density functional theory in a plane-wave PAW code, using r²SCAN+rVV10, with spin. That is r²SCAN, a meta-GGA functional, with the nonlocal rVV10 term for dispersion forces. DFT starts from a learned potential's guess (PET-MAD or PET-OMat) where that lies near the starting structure, and from the starting structure too where the guess goes far. A few collinear magnetic orders are tried wherever a moment survives, and the relaxation keeps the starting symmetry unless such an order lowers it. All this is at 0 K, for perfectly ordered crystals, without zero-point energy, spin–orbit coupling or a Hubbard U."}, "structure": {"cell": {"a": 4.583, "c": 14.525}, "sites": [["Ni", "6b", 0, 0, 0], ["C", "6a", 0, 0, 0.25], ["O", "18e", 0.2802, 0, 0.25]], "relaxed_in": "r²SCAN+rVV10", "starting_structure": "a measured one from the Crystallography Open Database", "before_relaxation": {"space_group": "R-3c", "cell": {"a": 4.612, "c": 14.735}, "sites": [["Ni", "6b", 0, 0, 0], ["C", "6a", 0, 0, 0.25], ["O", "18e", 0.2799, 0, 0.25]]}}, "values": {"volume_Å3_per_atom": 8.81, "density_g_per_cm3": 4.48, "formation_energy_eV_per_atom": -1.456, "cohesive_energy_eV_per_atom": 5.69, "band_gap_eV": 3.04, "least_direct_gap_eV": 3.08, "magnetic_order": "antiferromagnetic", "net_spin_moment_μB_per_formula_unit": 0.0, "largest_atomic_spin_moment_μB": 1.66}, "measured": ["Measured at an unlisted temperature: a = 4.612 Å and c = 14.735 Å (Pertlik, Acta Crystallographica C, 1986; COD 9007712). The relaxed volume is 2.7% smaller. In the measured cell, the relaxed fractional coordinates put every atom within 0.01 Å of its measured place."], "notes_on_the_results": {"notes": ["Relaxed NiCO₃: space group R-3c, 10 atoms in the primitive cell, 8.81 Å³ per atom, 4.48 g/cm³", "Neighbours: Ni has 6 O at 2.06 Å [NiO₆ octahedron]. C has 3 O at 1.28 Å. O has 1 C at 1.28 Å and 2 Ni at 2.06 Å. The shortest Ni–Ni distance is 3.59 Å.", "Formation energy: −1.456 eV per atom, from ferromagnetic fcc Ni (space group Fm-3m), graphite (space group P6_3/mmc) and O₂ molecules.", "Cohesive energy: 5.69 eV per atom, from free atoms. The elements' own are Ni 4.91, C 7.71, O 2.85. The calculated values leave out spin–orbit coupling.", "Magnetism: antiferromagnetic, with no net moment. Spins are opposed in all of the Ni–Ni pairs at 3.59 Å and in none at 4.58 Å. The spins form alternating (001) layers, 2.4 Å apart. The moments within atomic spheres, whose radii are about 0.4 of each atom's shortest bond and so grow with it, are Ni ±1.66 μB.", "This is the lowest state found from seven collinear starts. On the structure relaxed from parallel spins, rougher runs with fewer k-points give the states these energies in meV per Ni, by the share of Ni–Ni pairs that are opposed: this order (all at 3.59 Å and none at 4.58 Å), −8.7; 2/3 at 3.59 Å and 2/3 at 4.58 Å, −5.0; half at 3.59 Å and none at 4.58 Å, −4.3; half at 3.59 Å and 2/3 at 4.58 Å, −2.2; parallel, 0. With the full k-points, and relaxed only where that promised a gain, this state lies 8.7 meV per Ni below parallel spins. This order promised next to none, so its structure is the one to which the parallel start relaxed. The list leaves out further states, from +0.9 up.", "Band gap (r²SCAN+rVV10): 3.04 eV, indirect, from a point near k = (0.16, 0.22, 1) to a point near k = (0.07, 0.36, 0.44). The least direct gap is 3.08 eV, at the zone-boundary point k = (0, 0.5, 1). Here k is in the reciprocal axes of the conventional cell."]}, "run_times": {"this_calculation": ["r²SCAN+rVV10 single point, 8 runs: from 3 s (10 atoms, 108 k-points, light settings) to 35 s (10 atoms, 100 k-points, spin-polarised) on 4 vCPUs, summing to 96 s.", "r²SCAN+rVV10 single point, 4 runs (spin-polarised): from 7 s (20 atoms, 54 k-points, light settings) to 8 s (20 atoms, 64 k-points, light settings) on 16 vCPUs, summing to 29 s.", "r²SCAN+rVV10 relaxation (10 atoms, 100 k-points, spin-polarised, 5 steps): 34 s on 4 vCPUs (AMD EPYC).", "r²SCAN+rVV10 single point with band energies, 2 runs (10 atoms, 448 k-points, spin-polarised): 14 s (bands at 141 k-points) and 14 s (bands at 104 k-points) on 16 vCPUs (AMD EPYC).", "Together these used 24 vCPU-minutes."]}}